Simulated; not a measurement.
{"material": "amorphous Hf₀.₉Si₀.₁O₂ on monolayer WS₂", "family": "amorphous insulators on monolayer channels", "design": {"channel": "WS2", "host": "Hf", "guest": "Si", "share": 0.1, "nitrogen": 0}, "what": "one cell of amorphous Hf₀.₉Si₀.₁O₂", "formula": "Hf30O66Si3", "method": "Quenched from the melt with the learned potential PET-MAD, which also gave the vibrations, and relaxed with its cell in r²SCAN (our DFT code). The gap with vibrations is from one snapshot, so its difference from the gap at rest is noisy. A gap is at Γ. It passes over one filled level for every 20 anions, and up to as many empty ones that are spread over fewer than ten atoms. The optical permittivity is from r²SCAN in VASP.", "check_against_measurements": {"summary": "This method failed its check, against 20 barriers for holes by photoemission on MoS₂ and WS₂ of one or more layers. A change of insulator was 1.31 eV off (root mean square), where 0.5 was allowed and predicting no change gives 1.28. The values were 1.0 eV off, and the worst, one each of TiO₂ and ZnO, 2.5 eV. Three changes of channel on silica were 0.95 eV off, against 0.57. Six conduction edges by internal photoemission were from 0.4 eV too low to 1.4 eV too high. These figures are from before hydrogen was tethered to the anions in the melt. The channel's gap, which the barrier for electrons subtracts, is unchecked, as are the density, the permittivity and the bonds.", "properties": {}}, "caveats": ["By our own rule, a cell is partly crystallised if its cations' strongest Bragg peak is over half a perfect crystal's. Glassy ones have 0.15 to 0.4 of it, and some lie between.", "The hybrid's gaps of these glasses can miss those of real films by about 2 eV either way. Silica's is 9.9 eV against a measured 8.9 (Afanas'ev and Stesmans, 2000)."], "quench_ps": 13.8, "partly_crystallised": false, "density_g_cm3": 8.348, "optical_permittivity_zz": 3.948, "gap_ev": {"r2scan": 4.609, "hse06": 5.704, "dielectric_dependent_pbe0": 6.496, "dielectric_dependent_pbe0_with_vibrations": 6.187}, "cations": {"Hf": {"anions_around": 6.267, "median_bond_angstrom": 2.102}, "Si": {"anions_around": 4.0, "median_bond_angstrom": 1.627}}, "largest_force_left_ev_angstrom": 0.03, "structure_from_learned_potential": {"lattice_angstrom": [[10.911, 0.0, 0.0], [0.0, 10.911, 0.0], [0.0, 0.0, 10.911]], "sites_fractional": [["O", 0.0044, 0.3709, 0.5989], ["Hf", 0.0369, 0.9282, 0.9665], ["O", 0.7978, 0.6134, 0.0636], ["O", 0.0497, 0.4332, 0.3706], ["Hf", 0.7557, 0.6799, 0.531], ["Si", 0.9271, 0.6488, 0.1295], ["O", 0.0655, 0.0856, 0.8486], ["Hf", 0.2224, 0.6878, 0.8307], ["O", 0.892, 0.8128, 0.4932], ["O", 0.9061, 0.7052, 0.2634], ["Hf", 0.0664, 0.2602, 0.4651], ["O", 0.1131, 0.7185, 0.5116], ["O", 0.2091, 0.548, 0.9572], ["O", 0.1362, 0.0395, 0.0817], ["O", 0.9831, 0.3692, 0.8333], ["Hf", 0.757, 0.1716, 0.5655], ["Hf", 0.1961, 0.0759, 0.7157], ["Hf", 0.0172, 0.8154, 0.3561], ["O", 0.8404, 0.2047, 0.7296], ["Hf", 0.2882, 0.1614, 0.0134], ["O", 0.1174, 0.2795, 0.0214], ["O", 0.3335, 0.067, 0.8636], ["O", 0.3353, 0.3419, 0.9464], ["Hf", 0.0853, 0.3757, 0.1931], ["O", 0.1563, 0.1344, 0.5527], ["O", 0.1805, 0.9344, 0.3901], ["O", 0.4607, 0.2278, 0.7229], ["O", 0.681, 0.3741, 0.821], ["O", 0.6226, 0.8065, 0.4508], ["O", 0.7203, 0.3554, 0.5745], ["O", 0.9966, 0.2141, 0.2594], ["O", 0.4847, 0.2677, 0.309], ["Hf", 0.7333, 0.4629, 0.9743], ["O", 0.9668, 0.7578, 0.03], ["O", 0.6357, 0.6576, 0.8914], ["O", 0.7179, 0.8603, 0.9724], ["O", 0.0557, 0.6647, 0.7601], ["O", 0.4888, 0.4963, 0.3057], ["O", 0.9146, 0.1538, 0.4808], ["Si", 0.2731, 0.6735, 0.3019], ["Hf", 0.5431, 0.79, 0.0052], ["Hf", 0.9243, 0.2056, 0.8981], ["Hf", 0.4888, 0.0252, 0.7508], ["O", 0.5946, 0.7231, 0.1653], ["O", 0.6105, 0.0305, 0.5945], ["O", 0.1488, 0.7312, 0.2545], ["Hf", 0.5032, 0.1109, 0.2171], ["O", 0.0057, 0.522, 0.1275], ["Hf", 0.3531, 0.3685, 0.6601], ["Hf", 0.1033, 0.524, 0.5343], ["O", 0.3351, 0.7243, 0.6809], ["O", 0.2058, 0.24, 0.3212], ["O", 0.2099, 0.4994, 0.7068], ["O", 0.4625, 0.3861, 0.5124], ["O", 0.6062, 0.618, 0.6164], ["O", 0.8767, 0.0539, 0.0], ["O", 0.6869, 0.5689, 0.3904], ["Hf", 0.9797, 0.793, 0.6608], ["Hf", 0.5241, 0.2988, 0.8836], ["O", 0.7931, 0.7525, 0.701], ["O", 0.4788, 0.195, 0.0422], ["O", 0.2204, 0.2624, 0.7521], ["Hf", 0.6156, 0.3927, 0.4108], ["O", 0.529, 0.9596, 0.0752], ["O", 0.723, 0.2456, 0.3768], ["O", 0.9325, 0.8746, 0.8229], ["O", 0.2675, 0.4206, 0.18], ["Hf", 0.8503, 0.4207, 0.6992], ["Si", 0.6165, 0.9565, 0.4572], ["O", 0.5112, 0.0006, 0.3658], ["O", 0.3656, 0.6499, 0.187], ["O", 0.5489, 0.4451, 0.0198], ["O", 0.3239, 0.087, 0.1851], ["O", 0.5153, 0.8565, 0.8118], ["Hf", 0.506, 0.6554, 0.7554], ["O", 0.7498, 0.0118, 0.424], ["Hf", 0.8396, 0.1167, 0.2977], ["O", 0.8377, 0.5462, 0.8375], ["Hf", 0.5375, 0.6738, 0.3212], ["O", 0.8186, 0.307, 0.0174], ["O", 0.9028, 0.5704, 0.5769], ["O", 0.3674, 0.7563, 0.3927], ["O", 0.3517, 0.9841, 0.6286], ["O", 0.2532, 0.5554, 0.3922], ["Hf", 0.3737, 0.5142, 0.0496], ["Hf", 0.3377, 0.3816, 0.3569], ["Hf", 0.8195, 0.7274, 0.8857], ["Hf", 0.6906, 0.036, 0.0076], ["O", 0.1846, 0.8439, 0.906], ["Hf", 0.2664, 0.8451, 0.5395], ["O", 0.4496, 0.4768, 0.7759], ["O", 0.1262, 0.9083, 0.6524], ["O", 0.6178, 0.1175, 0.8609], ["O", 0.4025, 0.673, 0.9387], ["O", 0.9723, 0.9768, 0.2736], ["Hf", 0.1586, 0.3944, 0.8646], ["O", 0.6964, 0.1017, 0.1804], ["Hf", 0.1499, 0.0669, 0.2624], ["O", 0.2289, 0.3695, 0.515]]}, "structure_after_r2scan": {"lattice_angstrom": [[10.934, 0.191, 0.037], [0.191, 10.868, 0.011], [0.037, 0.011, 10.876]], "sites_fractional": [["O", 0.0063, 0.3679, 0.6023], ["Hf", 0.034, 0.9304, 0.9703], ["O", 0.8057, 0.6118, 0.0615], ["O", 0.0488, 0.4332, 0.3739], ["Hf", 0.7595, 0.683, 0.5297], ["Si", 0.93, 0.6514, 0.1305], ["O", 0.0583, 0.0907, 0.8525], ["Hf", 0.2189, 0.6857, 0.8281], ["O", 0.8907, 0.8185, 0.4947], ["O", 0.9062, 0.7097, 0.2646], ["Hf", 0.0668, 0.2571, 0.468], ["O", 0.1112, 0.7206, 0.5169], ["O", 0.2062, 0.5485, 0.9562], ["O", 0.1417, 0.0377, 0.078], ["O", 0.9781, 0.3575, 0.8357], ["Hf", 0.7587, 0.1689, 0.5559], ["Hf", 0.1947, 0.0747, 0.7238], ["Hf", 0.0153, 0.8203, 0.3561], ["O", 0.839, 0.196, 0.7182], ["Hf", 0.292, 0.1629, 0.0128], ["O", 0.1309, 0.2833, 0.0288], ["O", 0.3364, 0.0641, 0.8632], ["O", 0.3382, 0.3435, 0.9422], ["Hf", 0.0911, 0.3756, 0.1963], ["O", 0.159, 0.1347, 0.56], ["O", 0.1754, 0.9374, 0.3912], ["O", 0.4615, 0.225, 0.7251], ["O", 0.6888, 0.3659, 0.824], ["O", 0.6254, 0.8089, 0.4478], ["O", 0.7199, 0.3544, 0.5737], ["O", 0.0004, 0.2143, 0.2546], ["O", 0.4886, 0.2688, 0.3107], ["Hf", 0.7297, 0.4678, 0.9743], ["O", 0.9681, 0.76, 0.0312], ["O", 0.637, 0.6517, 0.892], ["O", 0.7155, 0.8524, 0.9727], ["O", 0.0447, 0.6717, 0.7704], ["O", 0.4868, 0.5002, 0.3151], ["O", 0.9179, 0.149, 0.4717], ["Si", 0.2736, 0.6732, 0.3017], ["Hf", 0.54, 0.7855, 0.0042], ["Hf", 0.9038, 0.2009, 0.8915], ["Hf", 0.4904, 0.0232, 0.7476], ["O", 0.5944, 0.7144, 0.1625], ["O", 0.6131, 0.0298, 0.5913], ["O", 0.1489, 0.7354, 0.2555], ["Hf", 0.5024, 0.1123, 0.2185], ["O", 0.0152, 0.5264, 0.1302], ["Hf", 0.3517, 0.3682, 0.6641], ["Hf", 0.1004, 0.5241, 0.5327], ["O", 0.3347, 0.7222, 0.6798], ["O", 0.2061, 0.2411, 0.3239], ["O", 0.2042, 0.5019, 0.7106], ["O", 0.4624, 0.3832, 0.5168], ["O", 0.615, 0.6177, 0.6189], ["O", 0.8709, 0.0539, 0.0066], ["O", 0.6885, 0.5702, 0.3909], ["Hf", 0.9783, 0.8028, 0.663], ["Hf", 0.5281, 0.297, 0.8832], ["O", 0.7947, 0.7562, 0.7006], ["O", 0.4819, 0.1928, 0.0403], ["O", 0.2194, 0.2617, 0.7572], ["Hf", 0.6164, 0.397, 0.4141], ["O", 0.5261, 0.955, 0.0781], ["O", 0.7302, 0.2544, 0.3688], ["O", 0.9269, 0.8836, 0.8256], ["O", 0.2726, 0.4204, 0.1829], ["Hf", 0.849, 0.4185, 0.6961], ["Si", 0.6186, 0.9593, 0.4532], ["O", 0.5076, 0.0022, 0.367], ["O", 0.3645, 0.6491, 0.1848], ["O", 0.5472, 0.4439, 0.0184], ["O", 0.3243, 0.0915, 0.185], ["O", 0.5159, 0.8533, 0.8104], ["Hf", 0.5072, 0.6538, 0.7551], ["O", 0.7478, 0.0173, 0.4137], ["Hf", 0.8415, 0.1213, 0.2855], ["O", 0.8363, 0.5432, 0.8326], ["Hf", 0.5387, 0.6746, 0.3215], ["O", 0.8186, 0.312, 0.0242], ["O", 0.9043, 0.5684, 0.5745], ["O", 0.3653, 0.7545, 0.3929], ["O", 0.3527, 0.9807, 0.6298], ["O", 0.2502, 0.556, 0.3928], ["Hf", 0.3699, 0.5132, 0.0467], ["Hf", 0.339, 0.3803, 0.3613], ["Hf", 0.8258, 0.7256, 0.8832], ["Hf", 0.6854, 0.0273, 0.0095], ["O", 0.181, 0.8467, 0.8995], ["Hf", 0.2643, 0.8467, 0.5405], ["O", 0.4522, 0.4763, 0.7732], ["O", 0.125, 0.9124, 0.6544], ["O", 0.6223, 0.1117, 0.8595], ["O", 0.3997, 0.673, 0.9364], ["O", 0.9731, 0.9773, 0.2632], ["Hf", 0.151, 0.3926, 0.8683], ["O", 0.6915, 0.0998, 0.1797], ["Hf", 0.1502, 0.0684, 0.2581], ["O", 0.2297, 0.3681, 0.5185]]}, "run_times": ["r²SCAN and HSE06 on the channel in our DFT code, 2 runs (3 to 12 atoms): 22 to 28 s each on 16 vCPUs (AMD EPYC, Intel Xeon).", "melt, quench and vibrations of the glass with PET-MAD, 6 runs (99 atoms): 1,576 to 2,757 s each on 4 vCPUs (AMD EPYC).", "r²SCAN relaxation of the glass in our DFT code, 6 runs (99 atoms): 158 to 299 s each on 16 vCPUs (AMD EPYC, Intel Xeon).", "levels of the glass in our DFT code, once with HSE06 and twice with dielectric-dependent PBE0, 6 runs (99 atoms): 419 to 753 s each on 16 vCPUs (AMD EPYC, Intel Xeon).", "melt and quench of the film with PET-MAD, 16 runs (123 atoms): 737 to 2,348 s each on 4 vCPUs (AMD EPYC, Intel Xeon).", "relaxation of the sheet on the film with PET-MAD and D3, 16 runs (159 atoms): 462 to 826 s each on 4 vCPUs (AMD EPYC).", "r²SCAN+rVV10 relaxation of the stack in our DFT code, 16 runs (159 atoms): 73 to 195 s each on 16 vCPUs (AMD EPYC, Intel Xeon)."]}